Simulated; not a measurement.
{"title": "O₃ breaking its O–O bond, on bare W(110)", "sort": "an etchant's dissociation", "process": "chemical etching, by neutral molecules or atoms in a vacuum, with no ions, light or solvent", "equation": "the surface + O₃(g) → 3 O (each on 3 W)", "notation": "A star marks an atom that is bound to the rest of the solid, a dot a dangling bond, and (g) one molecule or atom in the gas.", "surface": "bare W(110).", "molecules": ["O₃, ozone"], "series": [{"series": "A molecule breaks one of its bonds on a bare surface (the surface: bare W(110))", "what_changes": "the etchant", "here": "O₃"}, {"series": "A molecule breaks one of its bonds on a bare surface (the etchant: O₃)", "what_changes": "the surface and its site", "here": "bare W(110)"}], "method": {"slab": "The slab was cut from the bulk crystal, with 4 atomic layers. The lowest 2 are held at the bulk's places. For this record DFT relaxed all but the 32 held atoms of the slab's 64 (W₆₄), in a periodic cell of 10.95 by 10.95 Å at 109° (1.13 nm²) that is 25 Å high.", "dft": "Plane-wave PAW DFT, with a cutoff of 540 eV (around which the plane waves fade out), a 3×3 mesh of k-points centred on Γ, Gaussian smearing of 0.2 eV and a dipole correction. Each gas is one molecule in a box, at the same cutoff. Structures were converged on r²SCAN+rVV10's own forces, to 0.03 eV/Å unless a doubt says otherwise, by our optimiser, in which a learned potential only chooses the next point. Each energy is then a single point with a search for lower electronic states, magnetic ones included. The values in rev-vdW-DF2 and RPBE are such single points on r²SCAN+rVV10's structures, and not those methods' own minima or saddles. RPBE has no dispersion term, so can put a state that dispersion binds, as it does a large adsorbed molecule, far too high.", "search": "Paths were searched with the potential PET-MAD (PET-MAD-S 1.6, learned from r²SCAN without spin), with D3(BJ) added. From 3 choices of reacting atoms it relaxed 80 poses with the bonds half made, tried to climb from 16 of them to saddles, and drove the bonds from 10 other starts, and found 10 paths, repeats included. The choices were of these sorts: with only O drawn to W; with O drawn to W and O to W. One of the lowest paths was then tried in DFT. A lower path, or another reaction altogether, may exist. Any barrier between the gas and the path's start wasn't searched for in DFT. Beside those counts, a second search from 28 new starts, with another learned potential, offered DFT no further path. The lowest product was sought from poses of the whole gas, and then by 1107 relaxations in another learned potential, with the fragments set down at random sites or as in like cases' products. DFT relaxed 3 of the forms that those searches gave. The times that are listed leave out those searches' runs on the potentials.", "zero_point_terms": "They are harmonic, from the vibrations of 4 atoms at and around the reacting bonds, with all the others held.", "warnings": "The optimiser's points go through the program's interface for dynamics, which can warn of a trajectory's energy whenever the search jumps to an unrelated structure. A real change of electronic state at a given structure shows against its single point, and is then listed as a doubt."}, "known_errors": ["This sort of step hasn't been checked against measurements. Where 17 saddles from the same search were set against experiments, mostly for small molecules on silicon and metals, r²SCAN+rVV10's energy from the gas was off by 0.38 eV on average (70% of their mean size), and too low in 16. In a related check of 14 measured bonds of H, O, Cl and I atoms to metals, r²SCAN+rVV10 overbound by a mean 12% (28% in the four with a halogen), where RPBE erred by 5%.", "In a random 44 steps with a whole barrier, a harder search from another seed moved that by a mean 0.04 eV (3%), and lowered no highest saddle by over 0.05 eV, but in two it found only a barrier 0.3 or 0.5 eV (5 or 48%) higher. Of eight with a partial or stray path, it lowered one by 1.05 eV (75% of those barriers' mean). Of 11 with no barrier, it gave a saddle in one. ", "Energies are electronic ones, extrapolated to no smearing, with no zero-point, thermal or entropy terms and no spin–orbit coupling. They hold for this slab and coverage, and the slab's size wasn't varied for this case."], "doubts": ["Some of these results are doubtful; see the notes after them."], "reacting_bonds": {"mechanism_searched": "One O–O bond parts. The halves were drawn towards open atoms of the surface, but are free to end anywhere, or to part further.", "site_and_mechanism": "with only O drawn to W", "bonds_to_break": ["O65–O66"], "pairs_that_the_search_drew_together": ["W49–O65"]}, "outcome": "No barrier was found along this path. DFT followed it downhill to the reacted state. It starts 0.44 eV below the reactants apart, with the gas's nearest atom 3.5 Å from one of the surface's. The lowest product found with the same fragments as the path's end is another form of 3 O (each on 3 W). The lowest product found with just one bond parted gives -7.80 eV in r²SCAN+rVV10, but has its O₂ on end or unbound.", "values": [{"quantity": "barrier from the path's start to its end", "definition": "No saddle was found, in r²SCAN+rVV10. The other methods didn't test that.", "eV": {"r²SCAN+rVV10": 0.0}}, {"quantity": "reaction energy", "definition": "The energy of the path's end less that of the reactants apart. It's negative where the step releases energy. The product is the minimum in which this path ends, and may not be the lowest.", "eV": {"r²SCAN+rVV10": -14.95, "rev-vdW-DF2": -13.89, "RPBE": -12.55}, "agreement": "The slab's 2 methods with dispersion agree on the sign, and span 1.06 eV, or 7% of r²SCAN+rVV10's value. RPBE, without dispersion, has the same sign as r²SCAN+rVV10.", "zero_point_term_to_add_eV": {"r²SCAN+rVV10": 0.06}}, {"quantity": "reaction energy to the lowest product found", "definition": "The energy of splitting into the same fragments, to the lowest product of a separate search over sites and conformers, which a learned potential proposed and DFT relaxed. No path to that product was calculated. This case's series take this value. In it O65 is bonded to W60, W55 and W59; O66 is bonded to W61, W50 and W49; O67 is bonded to W52, W63 and W51.", "eV": {"r²SCAN+rVV10": -15.34, "rev-vdW-DF2": -14.28, "RPBE": -12.92}, "agreement": "The slab's 2 methods with dispersion agree on the sign, and span 1.06 eV, or 7% of r²SCAN+rVV10's value. RPBE, without dispersion, has the same sign as r²SCAN+rVV10."}], "states": {"about": "All of these are r²SCAN+rVV10's, unless a key names another method. An atom's number is its place in the cell, and a bonded neighbour is any atom within about 1.3 times the sum of the covalent radii, which at a saddle can be a mere contact. Energies count from the surface before the step, with any arriving gas far away. Atoms' moments are Hirshfeld's. Where a molecule has no bound empty level, its LUMO is a state of its box. A d band's centre is taken from 10 eV below the Fermi level to 5 eV above. The dipole is the whole cell's, and is positive where its positive end is on top.", "in_order": [{"state": "the surface before the step", "is": "a minimum", "bonded_neighbours_Å": {"W49": "10 W at 2.68 to 3.16"}, "bader_charges_e": {"W49": -0.06}, "work_function_eV": 4.99, "d_band_centres_from_the_fermi_level_eV": {"W49": -0.2}, "dipole_e_Å": 0.06}, {"state": "the arriving gas", "is": "a molecule of O₃", "lengths_Å": {"O65–O66": 1.27}, "bonded_neighbours_Å": {"O65": "O66 1.27", "O66": "O67 1.27, O65 1.27"}, "bader_charges_e": {"O65": -0.1, "O66": 0.21}, "moments_muB": {"molecule": 0.0, "O65": -0.34, "O67": 0.34}, "homo_lumo_gap_eV": {"r²SCAN+rVV10": 2.37}}, {"state": "the path's start", "is": "no minimum, but the point from which DFT's free relaxation began, as the potential's search placed it", "energy_eV": -0.44, "lengths_Å": {"O65–O66": 1.3, "W49–O65": 3.54}}, {"state": "the path's end", "is": "a minimum", "energy_eV": -14.95, "lengths_Å": {"O65–O66": 3.26, "W49–O65": 2.01}, "bonded_neighbours_Å": {"W49": "O65 2.01, O66 2.06, 10 W at 2.68 to 3.19", "O65": "W49 2.01, W52 2.06, W53 2.10", "O66": "W61 2.04, W50 2.05, W49 2.06"}, "bader_charges_e": {"W49": 0.76, "O65": -1.15, "O66": -1.16, "sum over the atoms from the gas": -3.47}, "work_function_eV": 4.99, "dipole_e_Å": 0.06, "other_bonds_since_the_reactants": "W49–O66, W50–O66, W52–O65, W53–O65, W53–O67, W54–O67, W58–O67 and W61–O66 formed, and O66–O67 parted"}]}, "structures": {"about": "Positions in Å of the reacting groups and the atoms that hold them, with the vacuum along +z. The minima and saddles are r²SCAN+rVV10's. The slab is periodic in its plane, so two bonded atoms may be printed a cell apart.", "the path's start": "W49 3.65 5.16 12.67; W50 2.74 7.75 12.64; W52 4.56 2.58 12.64; W53 6.39 5.16 12.66; W54 5.48 7.75 12.64; W58 8.22 7.74 12.64; W61 0.91 5.16 12.64; O65 4.72 4.99 16.04; O66 4.67 5.99 16.86; O67 5.77 6.36 17.38", "the path's end": "W49 3.63 5.16 12.67; W50 2.74 7.74 12.70; W52 4.58 2.60 12.71; W53 6.44 5.13 12.72; W54 5.42 7.80 12.64; W58 8.19 7.71 12.71; W61 0.92 5.15 12.70; O65 4.95 4.25 13.89; O66 2.28 6.13 13.88; O67 6.73 6.86 13.86"}, "notes_on_the_results": {"doubts": ["By the path's end, O66–O67 parted too. The search didn't ask for that, and the energies include it.", "The program warned of the electronic state or energy of the path's start (uncompensated moments)."]}, "run_times": ["search for the step's paths with the learned potential PET-MAD and D3(BJ) (67 atoms): 730 s on 16 vCPUs (Intel Xeon).", "starts for a second search with the learned potential PET-MAD and D3(BJ) (67 atoms): 197 s on 8 vCPUs (AMD EPYC).", "searches for saddles and their ends with a learned potential, and not DFT (67 atoms): 20 s on one shared H100.", "r²SCAN+rVV10 relaxation, with the learned potential PET-MAD choosing the steps (64 atoms): 104 s on 16 vCPUs (AMD EPYC 9R45).", "r²SCAN+rVV10 single point, with a search for lower electronic states (64 atoms): 1,430 s on 16 vCPUs (AMD EPYC 9755).", "r²SCAN+rVV10 relaxation of a molecule in the DFT code, with the learned potential PET-MAD choosing the steps, 2 runs (3 atoms): 35 to 133 s each on 8 vCPUs (AMD EPYC).", "r²SCAN+rVV10 single point of a molecule in the DFT code, with a search for lower electronic states, 2 runs (3 atoms): 69 to 90 s each on 8 vCPUs (AMD EPYC).", "r²SCAN+rVV10 search for saddles and their ends in the DFT code, with the learned potential PET-MAD choosing the steps (67 atoms): 4,126 s on 32 vCPUs (Intel Xeon).", "r²SCAN+rVV10 single point, with a search for lower electronic states, 5 runs (67 atoms): 420 to 859 s each on 32 vCPUs (AMD EPYC 9755, Intel Xeon, Intel Xeon 6975P-C).", "r²SCAN+rVV10 relaxation, with the learned potential PET-MAD choosing the steps, 3 runs (67 atoms): 632 to 894 s each on 32 vCPUs (AMD EPYC 9755, Intel Xeon 6975P-C).", "rev-vdW-DF2 single point, with a search for lower electronic states, 3 runs (64 to 67 atoms): 260 to 1,033 s each on 16 vCPUs (AMD EPYC, AMD EPYC 9755, Intel Xeon).", "RPBE single point, with a search for lower electronic states, 3 runs (64 to 67 atoms): 317 to 413 s each on 16 vCPUs (AMD EPYC, Intel Xeon 6975P-C).", "rev-vdW-DF2 single point of a molecule in the DFT code, with a search for lower electronic states (3 atoms): 36 s on 8 vCPUs (AMD EPYC).", "RPBE single point of a molecule in the DFT code, with a search for lower electronic states (3 atoms): 18 s on 8 vCPUs (AMD EPYC).", "r²SCAN+rVV10 force constants by finite differences in the DFT code, 2 runs (64 to 67 atoms): 408 to 1,399 s each on 16 vCPUs (Intel Xeon).", "r²SCAN+rVV10 force constants by finite differences in the DFT code (3 atoms): 182 s on 8 vCPUs (AMD EPYC)."]}